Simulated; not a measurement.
{"formula": "Sr6ScCr(BO3)6", "space_group": "R-3", "property": "lattice thermal conductivity", "of": {"temperature_K": 300}, "method": {"name": "the phonons' Boltzmann equation with three-phonon, four-phonon and isotope scattering but none by spins, and wave-like tunnelling between branches, on forces from r²SCAN+U", "program": "The DFT code, phono3py 4.13 and FourPhonon 1.3, with our own scripts for the force constants", "known_error": "In our test of r²SCAN near 300 K on 44 crystals that are bonded in three dimensions, it lay typically 13% above single crystals' measured values and 50% above polycrystals', and one in ten was off by a factor of 2. None of those was a metal or a magnet, or held hydrogen."}, "notes": ["The crystal is taken as perfectly ordered, and any mixing of its elements on one kind of site, as in a solid solution, would usually lower the conductivity, and greatly if their masses differ widely.", "The conductivity is a mean over directions, for the perfect lattice as it is at 0 K, whether or not that survives to this temperature.", "The force constants were fitted to the forces in 48 randomly displaced supercells, with Born charges found by perturbation theory with PBEsol+U, on the crystal as relaxed in that, with a U of 2.8 eV on Cr.", "The forces are those of the ferromagnetic state that was calculated, at 0 K. Heat that the spins carry is left out, and so is their scattering of phonons. That scattering would lower the lattice's part, above all where the spins are disordered. In our test at 300 K, MnF₂, MnO and MnTe, and NiO and Fe₂O₃ with a U, came out at 0.7 to 1.4 times their measured conductivities, but Cr₂O₃ at 3.4 times.", "The strongest bonds set the cubic forces' share, which says little of a loosely held atom.", "The carriers' medians are weighted by the heat that each mode carries, and that of the free path needn't be the product of the other two. These medians follow whichever modes still carry the heat, so more scattering can raise them.", "Branches are counted from the lowest at each wavevector.", "The phonons' mesh has 135 wavevectors, and a listed mode's share of the heat is that of all its equivalent wavevectors together. The modes nearest Γ also stand for the longer waves that the mesh misses, so their shares, and those of the lowest frequencies, depend on the mesh.", "Tunnelling between branches is in the conductivity, and is left out of the shares of the heat and of the medians.", "The grains' walls are taken to scatter every phonon. The values by axis within one grain have the bulk crystal's tunnelling.", "An element's sites are numbered in the order in which the structure lists them.", "The heat capacity and the diffusivity too are the vibrations' alone.", "Wavevectors q are in the reciprocal axes of the conventional cell.", "The remaining notes are on the crystal's structure and ground state.", "In our tests on oxides, the gap in r²SCAN with a U missed measured ones by 0.5 eV on average, and was about as often too wide as too narrow.", "r²SCAN+U can choose the wrong magnetic order, or give one to a crystal that really has none."], "caution": "The crystal's structure or ground state is in some doubt; see the notes after the results.", "structure": {"cell": {"a": 12.069, "c": 9.062}, "sites": [["Sr", "18f", 0.0409, 0.4722, 0.3053], ["Sc", "3a", 0, 0, 0], ["Cr", "3b", 0, 0, 0.5], ["B", "18f", 0.0559, 0.1887, 0.2361], ["O", "18f", 0.0093, 0.2644, 0.1874], ["O", "18f", 0.0294, 0.8767, 0.1425], ["O", "18f", 0.0463, 0.1575, 0.3846]], "relaxed_in": "r²SCAN+U (U = 1 eV on Cr)", "starting_structure": "a calculated one from the Materials Cloud three-dimensional crystals database, as copied in the data set Massive Atomic Diversity"}, "values": {"conductivity_W_per_m_K": 2.7, "conductivity_by_axis_W_per_m_K": {"a": 2.4, "b": 2.4, "c": 3.3}, "isotopically_pure_conductivity_W_per_m_K": 2.7, "conductivity_in_100_nm_grains_W_per_m_K": 2.1, "conductivity_by_axis_within_one_100_nm_grain_W_per_m_K": {"a": 1.9, "b": 1.9, "c": 2.5}, "frequency_below_which_heat_is_carried_in_100_nm_grains_cm-1": {"50%": 63, "90%": 216}, "percent_of_heat_by_the_lowest_three_branches_in_100_nm_grains": 76, "lattice_thermal_diffusivity_mm2_per_s": 1.2, "isochoric_heat_capacity_MJ_per_m3_K": 2.34, "heat_carriers": {"median_free_path_nm": 25, "median_speed_km_per_s": 3.3, "median_lifetime_ps": 7.2, "percent_of_heat_capacity_that_carries_half_the_heat": 0.55}, "frequency_below_which_heat_is_carried_cm-1": {"50%": 59, "90%": 164}, "percent_of_heat_by_frequency_cm-1": {"0 to 50": 37, "50 to 100": 46, "100 to 150": 5, "150 to 200": 4, "200 to 250": 3, "250 to 300": 2, "over 300": 3}, "percent_of_heat_by_branch": {"1": 29, "2": 30, "3": 23, "4": 1, "5": 0, "6": 0, "7 to 96": 17}, "modes_that_carry_the_most_heat": [{"branch": 3, "at": "q = (1/3, 0, 0)", "equivalent_wavevectors": 6, "frequency_cm-1": 62, "speed_km_per_s": 5.3, "lifetime_ps": 7.6, "percent_of_heat": 8.9}, {"branch": 2, "at": "q = (1/3, 0, 0)", "equivalent_wavevectors": 6, "frequency_cm-1": 40, "speed_km_per_s": 3.6, "lifetime_ps": 11, "percent_of_heat": 6.3}, {"branch": 1, "at": "q = (1/3, 0, 0)", "equivalent_wavevectors": 6, "frequency_cm-1": 33, "speed_km_per_s": 3.1, "lifetime_ps": 16, "percent_of_heat": 6.1}, {"branch": 3, "at": "q = (0, 0, 1/5)", "equivalent_wavevectors": 2, "frequency_cm-1": 51, "speed_km_per_s": 6.5, "lifetime_ps": 15, "percent_of_heat": 6.0}, {"branch": 2, "at": "q = (0, 1/3, 1/5)", "equivalent_wavevectors": 6, "frequency_cm-1": 46, "speed_km_per_s": 3.3, "lifetime_ps": 16, "percent_of_heat": 5.7}, {"branch": 1, "at": "q = (0, 1/3, 1/5)", "equivalent_wavevectors": 6, "frequency_cm-1": 43, "speed_km_per_s": 3.3, "lifetime_ps": 13, "percent_of_heat": 4.9}, {"branch": 2, "at": "q = (1/3, 0, 1/5)", "equivalent_wavevectors": 6, "frequency_cm-1": 46, "speed_km_per_s": 3.3, "lifetime_ps": 13, "percent_of_heat": 4.5}, {"branch": 3, "at": "q = (1/3, 0, 1/5)", "equivalent_wavevectors": 6, "frequency_cm-1": 77, "speed_km_per_s": 4.9, "lifetime_ps": 4.6, "percent_of_heat": 3.7}], "heat_capacity_weighted_anharmonic_linewidth_percent_of_frequency": 2.0, "cubic_forces_at_classical_thermal_displacements_percent_of_harmonic": 14, "four_phonon_percent_of_heat_carrying_phonons_scattering": 6, "tunnelling_percent_of_conductivity": 14}, "ground_state": {"method": "r²SCAN+U", "program": "dft", "energy_above_hull_meV_per_atom": 0, "magnetic_order": "ferromagnetic", "kind_of_order_is_decided_in_this_method": false}, "notes_on_the_results": {"notes": ["The conductivity would be 6% higher without four-phonon scattering, and unchanged in the relaxation-time approximation.", "Our own correction for the longest sound waves, which phono3py's mesh samples poorly, gives 19% of the conductivity.", "Tunnelling isn't calculated again for the mean values without four-phonon scattering, with one isotope of each element and in grains, but is held at 0.38 W/(m K).", "By the fitted force constants, the lowest optical mode at Γ is 104 cm⁻¹, moving the atoms mostly perpendicular to c, with 95% of its kinetic energy on Sr; and the lowest mode of the waves that double the cell, at q = (1/2, 0, 1/2), is 69 cm⁻¹, with 70% of its kinetic energy on Sr and 20% on O (11% on O3).", "A separate calculation of its harmonic spectrum, by frozen waves, found no imaginary mode at its own wavevectors.", "The remaining notes are on the crystal's structure and ground state.", "The magnetic order is undecided, since the lowest states are too close to rank with confidence. The spins lie 7.6 Å or more apart and hardly couple, so they would be paramagnetic at all but the lowest temperatures."]}, "run_times": {"this_property": ["Drawing of randomly displaced supercells: 4 s on 4 vCPUs (AMD EPYC).", "r²SCAN+U single point, 52 runs (spin-polarised): from 17 s (128 atoms, 2 k-points) to 1.9 min (160 atoms, 2×2×2 k-mesh) on 16 vCPUs (AMD EPYC), summing to 36 min.", "PBEsol+U single point (32 atoms, 3×3×3 k-mesh, spin-polarised): 16 s on 4 vCPUs (AMD EPYC).", "PBEsol+U single point (32 atoms, 100 k-points, spin-polarised): 17 s on 16 vCPUs (AMD EPYC).", "PBEsol+U relaxation (32 atoms, 3×3×3 k-mesh, spin-polarised, 6 steps): 15 s on 16 vCPUs (AMD EPYC).", "PBEsol+U single point with band energies, 2 runs (32 atoms, 100 k-points, spin-polarised): 21 s (bands at 33 k-points) and 24 s (bands at 52 k-points) on 16 vCPUs (AMD EPYC).", "PBEsol+U DFPT permittivity and Born charges with their ground state (32 atoms, 3×3×3 k-mesh, 4×4×4 k-mesh for the field's response in a reduced basis, spin-polarised): 3.1 min on 16 vCPUs (AMD EPYC).", "phono3py and FourPhonon, phonon Boltzmann transport with three-phonon scattering and randomly sampled four-phonon processes, after a fit of force constants to given forces (32 atoms, 135 three-phonon q-points): 5.4 min on 16 vCPUs (AMD EPYC).", "Together these used 12 vCPU-hours."]}}